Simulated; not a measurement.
{"formula": "BaGaNpO6", "space_group": "P312", "property": "band gap", "method": {"name": "HSE06, without phonons or spin–orbit coupling, but for the values that name the coupling", "program": "dft", "known_error": "In our three tests on gaps that end in an empty f level, HSE06 without spin–orbit coupling lay 0 to 1.1 eV above the measured optical gap."}, "notes": ["The change that spin–orbit coupling makes to the gap is from HSE06 made self-consistent with it."], "values": {"band_gap_eV": 2.9, "gap_type": "indirect", "valence_top_at": "Γ", "conduction_bottom_at": "A", "least_direct_gap_eV": 2.96, "least_direct_gap_at": "Γ", "band_gap_with_spin_orbit_eV": 2.62, "least_direct_gap_with_spin_orbit_eV": 2.67}, "structure": {"cell": {"a": 5.323, "c": 5.817}, "sites": [["Ba", "1a", 0, 0, 0], ["Ga", "1d", "1/3", "2/3", 0.5], ["Np", "1f", "2/3", "1/3", 0.5], ["O", "6l", 0.0033, 0.3805, 0.6923]], "relaxed_in": "r²SCAN", "starting_structure": "a calculated one from the Alexandria database"}, "ground_state": {"method": "r²SCAN", "program": "dft", "energy_above_hull_meV_per_atom": 158, "band_gap_eV": 1.28, "band_gap_with_spin_orbit_eV": 0.98, "magnetic_order": "none"}, "run_times": {"this_property": ["HSE06 single point with band energies, 2 runs (9 atoms): 28 s (48 k-points, bands at 2 k-points) and 84 s (5×5×5 k-mesh, bands at 4 k-points) on 16 vCPUs (Intel Xeon).", "HSE06+SOC single point with band energies (9 atoms, 48 k-points, bands at 2 k-points): 2.5 min on 16 vCPUs (Intel Xeon).", "Together these used 69 vCPU-minutes."]}}